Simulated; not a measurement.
{"formula": "CaMgAg4", "space_group": "F-43m", "property": "relaxed structure and formation energy", "method": {"name": "r²SCAN", "program": "dft", "known_error": "On alloys and other crystals with few anions or none in our tests, it missed measured formation enthalpies by 0.05 eV per atom and volumes by 1.5% on average. Its competing phases and elements may have used any of our builds. Put on one zero, their energies agreed within 0.13 meV per atom in nine of ten, but about one magnetic run in fifty ended in another state."}, "notes": ["A learned potential took the relaxation's first steps, and DFT finished it. No distortion of lower symmetry was looked for, except any that an order of spins or orbitals brings, so the crystal may be unstable against one.", "The hull is built from a list of measured and predicted phases of these elements, in the same method. Most of those were relaxed by a learned potential and then loosely by DFT, which in a few left the potential's cell as it was.", "In our tests the cohesive energies of 22 transition metals missed by 0.4 eV per atom on average, and a compound carries its elements' errors in proportion.", "The states at the Fermi level are averaged over about 0.1 eV.", "The formation energy is relative to fcc Ca, hcp Mg and fcc Ag.", "Our list of phases has no other structure of this formula, so none was compared."], "structure": {"cell": {"a": 7.901}, "sites": [["Ca", "4a", 0, 0, 0], ["Mg", "4c", 0.25, 0.25, 0.25], ["Ag", "16e", 0.6246, 0.6246, 0.6246]], "relaxed_in": "r²SCAN", "before_relaxation": {"source": "a calculated one from the Alexandria database", "space_group": "F-43m", "cell": {"a": 7.981}, "sites": [["Ca", "4a", 0, 0, 0], ["Mg", "4c", 0.25, 0.25, 0.25], ["Ag", "16e", 0.6247, 0.6247, 0.6247]]}}, "values": {"formation_energy_eV_per_atom": -0.195, "energy_above_hull_meV_per_atom": 31, "cohesive_energy_eV_per_atom": 2.74, "band_gap_eV": 0.0, "states_at_fermi_level_per_eV_per_atom": 0.47, "unenhanced_sommerfeld_coefficient_mJ_per_K2_per_mol_of_atoms": 1.11, "density_g_per_cm3": 6.68, "volume_Å3_per_atom": 20.55, "magnetic_order": "none", "dimensions_of_bonding": 3, "is_polar": false, "nearest_neighbours_Å": {"Ag–Ag": 2.78, "Mg–Ag": 3.27, "Ca–Ag": 3.28}, "neighbours": {"Ca": "12 Ag at 3.28 Å and 4 Mg at 3.42 Å", "Mg": "12 Ag at 3.27 Å and 4 Ca at 3.42 Å", "Ag": "6 Ag (3 at 2.78 and 3 at 2.80 Å), 3 Mg at 3.27 Å and 3 Ca at 3.28 Å [icosahedron]"}, "lowest_mixture_of_other_formulas": [{"formula": "Ca2Ag7", "space_group": "Cmcm", "share_of_atoms": 0.5, "formation_energy_eV_per_atom": -0.218, "structure_is_from": "the Materials Project"}, {"formula": "MgAg", "space_group": "Pm-3m", "share_of_atoms": 0.333, "formation_energy_eV_per_atom": -0.211, "structure_is_from": "the Materials Project"}, {"formula": "CaAg2", "space_group": "Imma", "share_of_atoms": 0.167, "formation_energy_eV_per_atom": -0.28, "structure_is_from": "the Materials Project"}], "energy_above_that_mixture_meV_per_atom": 31}, "notes_on_the_results": {"notes": ["No lower state came from starting with parallel spins."]}, "run_times": {"relaxation_and_ground_state": ["The learned potential PET-MAD, first guess at the structure, which DFT may not use (6 atoms): 13 s on 4 vCPUs (AMD EPYC).", "r²SCAN single point, 5 runs (6 atoms): from 6 s (7×7×7 k-mesh, light settings) to 11 s (4×4×4 k-mesh, spin-polarised) on 4 vCPUs, summing to 46 s.", "r²SCAN relaxation (6 atoms, 7×7×7 k-mesh, 4 steps): 10 s on 4 vCPUs (AMD EPYC).", "r²SCAN single point with band energies (6 atoms, 7×7×7 k-mesh, bands at 72 k-points): 14 s on 4 vCPUs (Intel Xeon).", "Together these used 5.5 vCPU-minutes."]}}